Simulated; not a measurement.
{"material": "amorphous Zr₃₆Hf₃₃Si₃₁ oxide", "family": "amorphous high-κ oxides", "design": {"base": "Zr", "second": "Hf", "second_percent": 33, "third": "Si", "third_percent": 31, "fourth": null, "fourth_percent": 0, "nitrogen": 0}, "nominal_atomic_percent": {"Hf": 11.0, "O": 66.67, "Si": 10.33, "Zr": 12.0}, "method": "One cell of this glass, which learned potentials quenched from the melt and DFT then relaxed. One cell's values scatter about the glass's. Springs kept the hot anions from pairing. So fast a quench leaves more disorder than a real glass has, and the composition may really crystallise or unmix. VASP then calculated the cells in r²SCAN+rVV10 at one k-point, without spin. A cell counts as relaxed if no force is over 0.15 eV/Å. A learned potential proposes how the ions follow a strain or a field, and directions in which it slides are pinned. That can leave one cell's modulus a fifth too high. The moduli are Voigt's averages, an upper bound. Neighbours are counted within 1.32 times the cation's usual distance to its three nearest anions, and their means are over the cations. The mean bond length averages each kind of bond's median. The formation energy is from the elements' crystals and molecules, whose runs had their own cutoff and k-meshes, with no correction. The electrons' responses are plain r²SCAN's. The spectrum is of independent electrons on a finer mesh, with the empty bands raised by HSE06's shift. Tauc's line is fitted where α is 30,000 to 200,000 per cm, and no gap is given where it ends well below the cells' lowest transitions. The index is at 633 nm, from ε∞ in a finite field, with that spectrum's dispersion.", "check_against_measurements": {"summary": "Against measurements on dense films and bulk glasses of oxides and oxynitrides, this method's mean error, and its root-mean-square error in a change, were: density 1% low and 5% (45 cases); Young's modulus 18% low and 21% (29 cases); index 1% high and 3% (34 cases); dielectric constant κ 3% low and 37% (76 cases); Tauc gap 13% low and 23% (31 cases, and 1 with no value). Over amorphous materials of all sorts, they were 1% high and 2% for 50 bond lengths, and 1% high and 13% for 53 coordination numbers. No formation energy or thermal conductivity was compared.", "properties": {"density": {"bar": "met", "least_change_taken_as_resolved": "12%"}, "Young's modulus": {"bar": "missed, with an error in a change of 21% (23% among films), against a bar of 11% and 64% for predicting no change", "least_change_taken_as_resolved": "26%"}, "refractive index": {"bar": "missed, with an error in a change of 4.1% among films, against a bar of 3.5% and 19% for predicting no change", "least_change_taken_as_resolved": "7%"}, "dielectric constant κ": {"bar": "missed, with an error in a change of 37% (45% among films), against a bar of 15% and 90% for predicting no change", "least_change_taken_as_resolved": "57%"}, "Tauc gap": {"bar": "missed, with an error in a change of 23%, against a bar of 9% and 39% for predicting no change", "least_change_taken_as_resolved": "26%"}, "mean bond length": {"bar": "missed, with an error in a change of 2.7% among films, against a bar of 2% and 22% for predicting no change", "least_change_taken_as_resolved": "4%"}, "mean coordination number": {"bar": "missed, with an error in a change of 13% (15% among films), against a bar of 10% and 69% for predicting no change", "least_change_taken_as_resolved": "17%"}}}, "known_limit": "In the comparison with measurements, five of nine films with much La or Zr had a calculated κ of 1.6 to 1.8 times the measured one, though two of LaLuO₃ had a third too little. So a rise in κ that comes from adding either may not be real.", "atoms_in_the_cell": {"Hf": 11, "O": 68, "Si": 11, "Zr": 12}, "density_g_per_cm3": 5.794, "youngs_modulus_gpa": 96.227, "mean_coordination": 5.588, "mean_bond_length_angstrom": 2.001, "formation_energy_ev_per_atom": -3.428, "static_dielectric_constant": 15.264, "refractive_index": 1.944, "tauc_gap_ev": 5.408, "bulk_modulus_gpa": 63.241, "shear_modulus_gpa": 38.602, "electronic_dielectric_constant": 3.681, "hse06_gap_between_levels_at_gamma_ev": 5.475, "failures": [], "structure_from_the_learned_potential": {"cubic_cell_side_angstrom": 10.884, "positions_angstrom": {"Hf": [[9.958, 1.893, 1.032], [3.714, 10.676, 8.193], [1.962, 9.387, 2.265], [2.085, 1.595, 2.803], [4.624, 0.171, 1.26], [2.213, 7.649, 7.477], [4.411, 3.526, 1.286], [9.792, 3.343, 8.427], [5.95, 7.69, 7.708], [1.867, 7.045, 10.779], [0.765, 9.964, 9.654]], "O": [[1.062, 4.986, 4.022], [7.416, 5.455, 0.783], [2.73, 10.607, 3.817], [9.978, 2.4, 6.552], [3.139, 5.14, 0.773], [2.612, 0.239, 1.292], [0.539, 5.817, 0.635], [8.442, 4.758, 3.115], [6.126, 3.666, 2.419], [4.062, 7.259, 10.726], [0.34, 2.857, 2.276], [5.429, 4.137, 10.513], [9.041, 5.807, 5.451], [8.859, 6.673, 9.981], [5.198, 0.334, 5.022], [10.639, 10.834, 7.979], [2.276, 6.134, 9.05], [0.542, 9.043, 3.847], [10.061, 5.145, 7.753], [6.279, 8.721, 0.433], [5.151, 1.839, 0.261], [2.7, 7.75, 5.432], [2.545, 4.359, 6.111], [8.324, 1.894, 8.651], [7.961, 10.813, 6.663], [0.461, 6.943, 6.331], [2.942, 3.7, 3.257], [6.285, 6.434, 9.38], [5.459, 5.612, 4.418], [9.5, 9.288, 9.709], [10.625, 3.215, 10.303], [5.275, 4.345, 7.777], [10.148, 6.845, 3.385], [2.211, 9.888, 6.743], [0.344, 0.258, 2.568], [7.501, 7.143, 3.715], [1.117, 8.904, 0.494], [7.284, 2.967, 5.562], [2.547, 8.974, 9.014], [2.406, 2.777, 0.974], [5.208, 8.316, 4.399], [5.395, 6.881, 2.163], [7.816, 1.384, 3.65], [0.412, 7.75, 9.12], [4.259, 1.712, 2.644], [6.813, 6.485, 6.552], [4.777, 3.151, 5.429], [0.923, 2.571, 8.036], [8.731, 0.374, 1.326], [7.877, 4.244, 9.274], [9.166, 7.61, 7.57], [6.989, 9.133, 8.776], [0.166, 0.768, 10.655], [1.536, 2.291, 4.781], [4.153, 6.865, 7.748], [6.305, 10.728, 2.368], [4.747, 10.267, 10.056], [8.865, 9.938, 3.478], [2.06, 7.322, 2.464], [2.994, 1.258, 6.851], [8.286, 3.023, 1.043], [4.838, 9.365, 7.101], [4.015, 9.076, 1.706], [7.133, 0.313, 10.101], [10.444, 0.325, 5.096], [5.105, 1.598, 8.317], [2.24, 0.56, 9.339], [3.136, 3.593, 9.169]], "Si": [[7.876, 0.078, 2.627], [8.793, 6.18, 3.856], [10.431, 10.307, 3.746], [9.655, 7.764, 9.135], [6.309, 9.795, 10.091], [7.575, 4.229, 1.84], [9.864, 6.36, 6.736], [5.874, 7.013, 3.728], [4.952, 7.914, 1.027], [2.075, 3.857, 4.674], [7.586, 5.655, 10.061]], "Zr": [[1.414, 4.61, 1.854], [1.618, 2.358, 9.936], [0.929, 1.023, 6.616], [3.907, 9.602, 5.193], [3.698, 3.081, 7.244], [6.223, 4.658, 5.973], [8.567, 10.748, 8.508], [1.106, 7.066, 4.262], [8.597, 1.42, 5.593], [6.396, 2.429, 9.571], [5.722, 1.927, 4.158], [4.231, 5.463, 9.415]]}}, "structure_relaxed_by_dft": {"cubic_cell_side_angstrom": 10.849, "positions_angstrom": {"Hf": [[9.915, 1.881, 1.021], [3.729, 10.648, 8.185], [1.943, 9.353, 2.241], [2.062, 1.593, 2.801], [4.587, 0.189, 1.252], [2.209, 7.626, 7.456], [4.365, 3.538, 1.295], [9.786, 3.336, 8.397], [5.94, 7.678, 7.674], [1.853, 6.996, 10.754], [0.778, 9.935, 9.622]], "O": [[1.044, 4.959, 4.031], [7.395, 5.449, 0.79], [2.721, 10.58, 3.784], [9.96, 2.42, 6.525], [3.082, 5.145, 0.77], [2.579, 0.246, 1.27], [0.489, 5.788, 0.617], [8.428, 4.709, 3.095], [6.095, 3.649, 2.422], [4.047, 7.233, 10.679], [0.3, 2.841, 2.293], [5.419, 4.157, 10.513], [9.022, 5.794, 5.418], [8.841, 6.657, 9.953], [5.195, 0.343, 4.985], [10.604, 10.786, 7.952], [2.264, 6.107, 9.015], [0.546, 8.999, 3.84], [10.023, 5.146, 7.732], [6.27, 8.67, 0.444], [5.098, 1.858, 0.26], [2.709, 7.728, 5.412], [2.544, 4.35, 6.119], [8.328, 1.893, 8.659], [7.932, 10.799, 6.645], [0.46, 6.935, 6.305], [2.933, 3.707, 3.252], [6.274, 6.425, 9.337], [5.395, 5.599, 4.418], [9.479, 9.264, 9.7], [10.599, 3.205, 10.281], [5.272, 4.322, 7.772], [10.135, 6.803, 3.332], [2.169, 9.861, 6.718], [0.328, 0.244, 2.555], [7.473, 7.09, 3.68], [1.115, 8.86, 0.483], [7.266, 2.974, 5.531], [2.563, 8.944, 8.982], [2.377, 2.784, 0.992], [5.206, 8.311, 4.365], [5.347, 6.838, 2.156], [7.796, 1.372, 3.622], [0.423, 7.734, 9.07], [4.224, 1.717, 2.635], [6.807, 6.478, 6.513], [4.76, 3.137, 5.421], [0.944, 2.546, 8.01], [8.708, 0.348, 1.317], [7.857, 4.236, 9.243], [9.132, 7.614, 7.539], [6.974, 9.116, 8.755], [0.162, 0.766, 10.615], [1.553, 2.273, 4.78], [4.15, 6.84, 7.711], [6.273, 10.684, 2.338], [4.741, 10.226, 10.036], [8.823, 9.874, 3.472], [2.057, 7.277, 2.436], [3.032, 1.223, 6.808], [8.212, 2.986, 0.997], [4.817, 9.34, 7.07], [3.987, 9.05, 1.691], [7.11, 0.326, 10.097], [10.413, 0.31, 5.083], [5.103, 1.589, 8.316], [2.241, 0.559, 9.304], [3.14, 3.576, 9.16]], "Si": [[7.843, 0.05, 2.612], [8.779, 6.144, 3.817], [10.387, 10.254, 3.737], [9.63, 7.747, 9.106], [6.306, 9.763, 10.085], [7.539, 4.203, 1.824], [9.826, 6.355, 6.708], [5.845, 6.982, 3.714], [4.928, 7.883, 1.023], [2.077, 3.845, 4.679], [7.564, 5.646, 10.032]], "Zr": [[1.363, 4.609, 1.868], [1.619, 2.356, 9.917], [0.955, 0.973, 6.594], [3.906, 9.591, 5.166], [3.7, 3.052, 7.234], [6.201, 4.655, 5.961], [8.542, 10.715, 8.489], [1.12, 7.038, 4.252], [8.584, 1.437, 5.57], [6.396, 2.448, 9.576], [5.717, 1.947, 4.124], [4.224, 5.446, 9.377]]}}, "run_times": ["melt and quench on the learned potential PET-MAD-S 1.6 (with VASP's single points, to correct its pressure), 6 runs (99 to 102 atoms): 3,791 to 6,526 s each on 4 vCPUs (AMD EPYC, Intel Xeon).", "r²SCAN+rVV10 relaxation in VASP, 6 runs (99 to 102 atoms): 240 to 893 s each on 16 vCPUs (AMD EPYC, Intel Xeon).", "r²SCAN response to a field in VASP, 4 runs (99 to 102 atoms): 784 to 2,033 s each on 16 vCPUs (AMD EPYC, Intel Xeon).", "r²SCAN+rVV10 force constants in VASP, 4 runs (99 to 102 atoms): 575 to 862 s each on 16 vCPUs (AMD EPYC, Intel Xeon).", "r²SCAN+rVV10 elastic constants in VASP, 6 runs (99 to 102 atoms): 656 to 1,314 s each on 16 vCPUs (AMD EPYC, Intel Xeon).", "HSE06 levels in VASP, 4 runs (99 to 102 atoms): 119 to 257 s each on 16 vCPUs (AMD EPYC, Intel Xeon).", "r²SCAN optical spectrum in VASP, 4 runs (99 to 102 atoms): 564 to 1,007 s each on 16 vCPUs (AMD EPYC, Intel Xeon)."]}